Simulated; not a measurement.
{"formula": "AgMgGaSe3", "space_group": "Cm", "property": "Seebeck coefficient against doping and temperature", "of": {"carriers": "electrons"}, "method": {"name": "Boltzmann equation at a constant relaxation time, on HSE06's bands with spin–orbit coupling, as our own script fitted them to its levels and r²SCAN's", "program": "The DFT code and BoltzTraP2 26.3.1", "known_error": "In our tests on 16 doped crystals with gaps under 1 eV in r²SCAN, it missed 66 measured coefficients by 20 μV/K in the median, and nine in ten by under 70."}, "notes": ["BoltzTraP2 interpolated the bands from 463 k-points that symmetry leaves distinct, and misses further points near the edges by about 1 meV.", "Each mass is that of one parabolic band with as many electrons and the same conductivity or Seebeck coefficient.", "The values without an axis are for grains of all orientations side by side. In so low a symmetry the axes are the conductivity's principal ones, which are found anew at each doping and temperature.", "While one sign of carrier conducts, the coefficient depends on how the relaxation time changes with energy, and not on its length. The second set of values has scattering in proportion to the density of states, which in doped crystals missed measurements by more, nearly always falling short, and sometimes had the wrong sign.", "Doping only moves the Fermi level in the static crystal's bands, which is crude at 10²¹ per cm³. Phonon drag and polarons are left out, and whether the crystal can be so doped or so heated isn't calculated.", "The remaining notes are on the crystal's structure and ground state.", "r²SCAN+rVV10 puts Cu's and Ag's filled d levels too high, so such a compound's gap is typically 0.6 to 1.1 eV too narrow, and can close."], "caution": "Some of these results are doubtful; see the notes after them.", "structure": {"cell": {"a": 13.7, "b": 4.051, "c": 6.013, "beta": 115.65}, "sites": [["Ag", "2a", 0, 0, 0], ["Mg", "2a", 0.3271, 0, 0.3167], ["Ga", "2a", 0.6588, 0, 0.6695], ["Se", "2a", 0.1665, 0, 0.4377], ["Se", "2a", 0.4977, 0, 0.7179], ["Se", "2a", 0.8182, 0, 0.0538]], "relaxed_in": "r²SCAN+rVV10", "starting_structure": "a calculated one, made by putting other elements into a structure from the Materials Project or the Crystallography Open Database and relaxing it with the learned potential PET-OMat"}, "values": {"net_doping_per_cm3": [1e+18, 1e+19, 1e+20, 1e+21], "seebeck_coefficient_microvolt_per_K": {"300 K": [-264, -101, -28, null], "600 K": [-356, -172, -59, null], "900 K": [-415, -226, -97, null]}, "seebeck_coefficient_with_scattering_by_density_of_states_microvolt_per_K": {"300 K": [-213, -64, -5, null], "600 K": [-299, -120, -10, null], "900 K": [-350, -162, -21, null]}, "seebeck_coefficient_by_axis_microvolt_per_K": {"best conducting": {"300 K": [-265, -103, -32, null], "600 K": [-359, -176, -69, null], "900 K": [-423, -236, -116, null]}, "second": {"300 K": [-264, -101, -27, null], "600 K": [-355, -172, -55, null], "900 K": [-413, -223, -85, null]}, "third": {"300 K": [-262, -99, -22, null], "600 K": [-350, -166, -44, null], "900 K": [-404, -214, -68, null]}}, "conductivity_over_relaxation_time_1e18_per_ohm_m_s": {"300 K": [0.17, 1.6, 11, null], "600 K": [0.15, 1.5, 11, null], "900 K": [0.14, 1.4, 10, null]}, "conductivity_over_relaxation_time_by_axis_1e18_per_ohm_m_s": {"best conducting": {"300 K": [0.22, 2.0, 16, null], "600 K": [0.2, 2.0, 16, null], "900 K": [0.19, 1.9, 16, null]}, "second": {"300 K": [0.15, 1.4, 10, null], "600 K": [0.14, 1.3, 9.7, null], "900 K": [0.13, 1.2, 9.0, null]}, "third": {"300 K": [0.13, 1.2, 7.5, null], "600 K": [0.12, 1.1, 7.1, null], "900 K": [0.1, 0.99, 6.5, null]}}, "undoped_seebeck_coefficient_microvolt_per_K": {"900 K": -442}, "undoped_seebeck_coefficient_with_scattering_by_density_of_states_microvolt_per_K": {"900 K": -706}, "undoped_seebeck_coefficient_by_axis_microvolt_per_K": {"best conducting": {"900 K": -214}, "second": {"900 K": -672}, "third": {"900 K": -741}}, "undoped_conductivity_over_relaxation_time_1e18_per_ohm_m_s": {"900 K": 0.0023}, "undoped_conductivity_over_relaxation_time_by_axis_1e18_per_ohm_m_s": {"best conducting": {"900 K": 0.0037}, "second": {"900 K": 0.0018}, "third": {"900 K": 0.0014}}, "undoped_carriers_of_each_sign_per_cm3": {"900 K": 1.3e+16}, "fermi_level_above_the_conduction_band_bottom_eV": {"300 K": [-0.01, 0.09, 0.38, null], "600 K": [-0.08, 0.07, 0.37, null], "900 K": [-0.18, 0.02, 0.34, null]}, "conductivity_mass_in_electron_masses": {"300 K": [0.17, 0.18, 0.25, null], "600 K": [0.18, 0.19, 0.26, null], "900 K": [0.2, 0.21, 0.27, null]}, "seebeck_mass_in_electron_masses": {"300 K": [0.16, 0.17, 0.2, null], "600 K": [0.17, 0.17, 0.22, null], "900 K": [0.18, 0.19, 0.25, null]}, "highest_power_factor_over_relaxation_time_1e10_W_per_m_K2_s": {"300 K": 1.6, "600 K": 5.5, "900 K": 16}, "doping_at_that_power_factor_per_cm3": {"300 K": 6e+18, "600 K": 2e+20, "900 K": 2e+20}, "seebeck_coefficient_at_that_power_factor_microvolt_per_K": {"300 K": -133, "600 K": -56, "900 K": -89}, "with_a_coefficient_of_at_least_100_microvolt_per_K": {"highest_power_factor_over_relaxation_time_1e10_W_per_m_K2_s": {"600 K": 4.5, "900 K": 9.6}, "doping_at_that_power_factor_per_cm3": {"600 K": 2e+19, "900 K": 9e+19}, "seebeck_coefficient_at_that_power_factor_microvolt_per_K": {"600 K": -134, "900 K": -100}}, "gap_of_these_bands_eV": 1.3}, "ground_state": {"method": "r²SCAN+rVV10", "program": "dft", "energy_above_hull_meV_per_atom": 37, "magnetic_order": "none"}, "notes_on_the_results": {"notes": ["The bands are r²SCAN's, corrected by a fit to HSE06's own levels at 45 k-points. Near the edges the fit misses a point that is left out of it by about 1 meV, on average.", "The bands have a gap of 1.30 eV, against a gap of 0.77 eV in r²SCAN with spin–orbit coupling.", "Within 0.3 eV of their bottom, the conduction bands have minima at Γ (one valley).", "The undoped values hang on the gap, and the coefficient above all on the assumption that electrons and holes have the same relaxation time. At 900 K they hold only for a perfect crystal, since a real one's defects can outnumber so few carriers. At 300 and 600 K the gap is too wide for the sums to give them.", "A null Seebeck coefficient at one doping is where the Fermi level would lie over 0.5 eV beyond the gap, which wasn't calculated.", "The highest power factor is sought among the dopings of 10¹⁷ to 10²¹ per cm³ that give the coefficient the carriers' own sign, and leave the Fermi level within 0.5 eV of the gap. At 600 and 900 K it is still rising at one of those limits. At 600 and 900 K its coefficient is under 100 μV/K in size, so the carriers' own conduction of heat would leave a poor thermoelectric."]}, "run_times": {"this_property": ["r²SCAN single point, 2 runs (6 atoms): 11 s (64 k-points) and 38 s (243 k-points) on 4 vCPUs (Intel Xeon).", "r²SCAN single point with band energies, 2 runs (6 atoms, 144 k-points): 10 s (bands at 10 k-points) and 66 s (bands at 283 k-points) on 4 vCPUs.", "r²SCAN+SOC single point with band energies, 7 runs (6 atoms, 135 k-points): from 13 s (bands at 70 k-points) to 26 s (bands at 115 k-points) on 16 vCPUs, summing to 2.1 min.", "Gaussian-process model of a hybrid's correction to the bands, 3 runs: 2 s each on 4 vCPUs (AMD EPYC), summing to 6 s.", "HSE06+SOC single point with band energies, 2 runs (6 atoms, 36 k-points, light settings): 2.7 min (bands at 14 k-points) and 3.0 min (bands at 18 k-points) on 16 vCPUs.", "BoltzTraP2, band interpolation and Boltzmann transport (6 atoms, 8 bands, 463 irreducible k-points): 36 s on 4 vCPUs (AMD EPYC).", "BoltzTraP2, band interpolation and search for valleys (6 atoms, 8 bands, 463 irreducible k-points): 23 s on 4 vCPUs (AMD EPYC).", "Together these used 2.3 vCPU-hours."]}}